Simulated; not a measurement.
{"formula": "Ba2FeIrO6", "space_group": "P-3m1", "property": "magnetic moments under pressure", "method": {"name": "r²SCAN+U (U = 2.5 eV on Fe), from cells of slightly less and more volume with the shape and atoms relaxed, at 0 K", "program": "dft", "known_error": "In our tests of r²SCAN on three strongly magnetic metals, the net moment's fall with pressure was within 12% of the measured one in two of them, but three times too small in YFe₂, and in 29 crystals whose d ln m/d ln V was 1 or more, another meta-GGA found no magnetic order in half, and typically differed by a factor of two in the rest."}, "notes": ["The values leave out spin–orbit coupling.", "The remaining notes are on the crystal's structure and ground state.", "The magnetic orders were compared without spin–orbit coupling, which is strong on Ir, and can change which is lowest.", "r²SCAN+U can choose the wrong magnetic order, or give one to a crystal that really has none."], "caution": "The crystal's structure or ground state is in some doubt; see the notes after the results.", "values": {"log_moment_slope_with_log_volume": 0.11, "hydrostatic_bulk_modulus_GPa": 142}, "structure": {"cell": {"a": 5.746, "c": 14.105}, "sites": [["Ba", "2c", 0, 0, 0.2496], ["Ba", "2d", "1/3", "2/3", 0.0912], ["Ba", "2d", "1/3", "2/3", 0.4043], ["Fe", "1a", 0, 0, 0], ["Fe", "2d", "1/3", "2/3", 0.6497], ["Ir", "1b", 0, 0, 0.5], ["Ir", "2d", "1/3", "2/3", 0.8422], ["O", "6i", 0.1636, 0.8364, 0.5798], ["O", "6i", 0.1686, 0.8314, 0.919], ["O", "6i", 0.4853, 0.5147, 0.7532]], "relaxed_in": "r²SCAN+U (U = 2.5 eV on Fe)", "starting_structure": "a guess, made by putting other elements into another crystal's structure, and relaxing or resizing it with learned potentials"}, "ground_state": {"method": "r²SCAN+U", "program": "dft", "energy_above_hull_meV_per_atom": 0, "magnetic_order": "ferrimagnetic"}, "notes_on_the_results": {"notes": ["With 2% less and more volume (steps of 0.02 in ln V), and the shape and atoms relaxed, in the same magnetic order, the pressure changes by +2.98 and −2.72 GPa, which is a bulk modulus of 142 GPa. Each 1% of volume changes a by 0.34% and c by 0.31%.", "The integral of the spin density's size, which is 0.67 μB per atom, changes by −0.23% when squeezed and by +0.20% when stretched, so d ln m/d ln V is 0.11. The net moment changes by +0.011 and −0.012 μB per formula unit.", "The remaining notes are on the crystal's structure and ground state.", "The Ir ions lie on a symmetry axis and, by a rough count from the net moment, may have their d level partly filled. Uniform strains that split it led to no clearly lower state, but no run started from a Jahn–Teller distortion that alternates from ion to ion. So r²SCAN+U could have missed a gap that needs such a distortion, or an order of the orbitals or charges.", "The crystal comes out as a metal with its U, which suits insulators: a U favours moments, and an order of charges or orbitals that would open a gap can be missed."]}, "run_times": {"this_property": ["r²SCAN+U relaxation in a fixed cell, 5 runs (30 atoms, 243 k-points, spin-polarised): from 36 s (2 steps) to 85 s (5 steps) on 16 vCPUs (AMD EPYC), summing to 5.0 min."]}}